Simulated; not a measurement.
{"formula": "Fr3As2Br9", "space_group": "P-3m1", "property": "refractive index and optical absorption", "method": {"name": "r²SCAN+rVV10 by independent particles, moved to HSE06's gap, without excitons, local fields, phonons or spin–orbit coupling", "program": "dft", "known_error": "In our tests on 54 crystals with direct gaps over 1.2 eV, it missed the refractive index measured below the gap by 3% on average, while Abbe numbers were about a quarter too high, and absorption near the edge was often only half the measured."}, "notes": ["The onsets share the error of HSE06's gap. In our tests on 150 semiconductors to which it gave 1 to 4 eV, HSE06 missed the measured gap by 0.3 eV on average, and was up to about 1 eV too narrow in ionic ones.", "The remaining notes are on the crystal's structure and ground state.", "Nearly all the compounds of Fr from which the hull is built are copies of like elements' compounds, so a missing competing phase is likelier than usual.", "The gap of a halide in r²SCAN+rVV10 is typically 25 to 35% too narrow, by our tests."], "values": {"refractive_index_at_long_wavelengths": 2.24, "electronic_permittivity": 5.0, "refractive_index_at_589_nm": 2.46, "refractive_index_at_589_nm_by_polarisation": {"across c": 2.45, "along c": 2.47}, "birefringence_at_long_wavelengths": 0.008, "birefringence_at_589_nm": 0.024, "abbe_number": null, "onset_of_direct_absorption_at_1_per_μm_eV": 2.66, "onset_above_band_gap_eV": 0.05, "onset_of_direct_absorption_at_10_per_μm_eV": 2.95, "direct_absorption_at_589_nm_per_μm": 0, "efficiency_of_an_ideal_solar_cell_0.5_μm_thick_by_direct_absorption_percent": 9.2}, "structure": {"cell": {"a": 7.707, "c": 9.436}, "sites": [["Fr", "1a", 0, 0, 0], ["Fr", "2d", "1/3", "2/3", 0.3247], ["As", "2d", "1/3", "2/3", 0.8126], ["Br", "3e", 0.5, 0, 0], ["Br", "6i", 0.1751, 0.8249, 0.6694]], "relaxed_in": "r²SCAN+rVV10", "starting_structure": "a guess, made by putting other elements into another crystal's structure, with its cell estimated from like compounds, by learned potentials and a fit to DFT's volumes"}, "ground_state": {"method": "r²SCAN+rVV10", "program": "dft", "energy_above_hull_meV_per_atom": 0, "magnetic_order": "none"}, "notes_on_the_results": {"notes": ["Every transition is moved up by 0.46 eV, which makes the least direct gap 2.61 eV, as in HSE06. That is also its band gap.", "The transition across r²SCAN+rVV10's least direct gap, at Γ, is allowed: its Kane energy 2|p|²/m is 2.07 eV, as a mean over polarisations (0.00 across c and 6.2 along c).", "Some polarisation reaches 1 per μm at 2.61 eV, and at 2.89 eV all of them do, a spread of 0.28 eV. By axis, it is first reached at 2.89 eV across c and 2.61 eV along c.", "Up to 10 eV, the mean ε₂, smoothed by 0.1 eV, has peaks of 8.2 at 3.7 eV, 5.4 at 4.8 eV and 4.7 at 8.6 eV.", "The mean index rises by 0.2731 from 656 to 486 nm, for an Abbe number of 5.3, which doesn't count, since the crystal absorbs at or near those wavelengths.", "Sunlight (AM1.5G) offers 4.9 mA/cm² above the band gap of 2.61 eV, of which a film 500 nm thick on a mirror, with no reflection at its front, absorbs 4.3. With only the radiative loss of a perfect absorber with that gap, a film's efficiency would be 9.2%."]}, "run_times": {"this_property": ["HSE06 single point with band energies (14 atoms, 18 k-points, bands at 3 k-points): 25 s on 32 vCPUs (Intel Xeon).", "r²SCAN+rVV10 single point with independent-particle optics, 2 runs (14 atoms, 36 k-points): 53 s (1 k-point for the optics, 29 empty bands) and 9.2 min (83 empty bands, k·p interpolation between the k-points) on 4 vCPUs (Intel Xeon).", "Together these used 54 vCPU-minutes."]}}